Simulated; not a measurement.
{"what": "the Al 2p, O 1s and N 1s XPS lines at a defect", "defect": "Al in place of Hf", "place": "2.4 Å from the electrode's outer plane at interface 1", "stack": "amorphous HfO₂ and amorphous SiO₂ between TiN(001) electrodes with 1.7 more O per nm²", "series": ["XPS lines: Impurities in place of the oxide's cation at interface 1, in a stack of amorphous HfO₂ and amorphous SiO₂ between TiN(001) electrodes with 1.7 more O per nm², by the element"], "model": "The clean cell has 311 atoms and an area of 116 Å², with sides of 10.8 and 10.8 Å. It repeats the electrode and the oxide with no vacuum, so it's a shorted capacitor with two interfaces, whose outer planes of metal are 23.0 Å apart. The amorphous HfO₂ lies at interface 1 and reaches 12.2 Å from it, and the amorphous SiO₂ at interface 2. The electrode is 5 atomic planes of rock-salt TiN(001). It has r²SCAN's lattice. The oxide has 2 O atoms beyond its formula for each interface. So thin a glass lies partly in layers along the electrodes. The clean stack has fields of its own, which a charged defect feels: its bands fall towards the boundary between the oxides from both sides, by about 1.2 eV through the SiO₂. The learned potential PET-MAD melted the oxide and cooled it over 19 ps to its bulk's density, with springs that kept the electrode whole, the silica fully bonded and the layers from mixing. r²SCAN took the lowest of 3 such stacks, tried 56 local disturbances on it (none of the last round lowered it by over 0.06 eV), and relaxed its atoms and period. It is one model, and a real interface has many structures. A barrier comes from a straight line through the oxide's inner potentials, extended towards the metal, though in a glass they can bend. ", "method": "XPS binding energies by ΔSCF in VASP 6.6.1, with plane waves to 420 eV and PAW potentials, in the meta-GGA r²SCAN, the meta-GGA LAK and the GGA PBEsol, each self-consistent. A binding energy is the total energy with one core electron taken from one atom, less the ground state's, with the atoms held. The valence electrons relax about the hole. The hole is spherical and has no spin, and the other core electrons are frozen, so there are no multiplets, spin–orbit splittings, satellites or widths. The structures were relaxed beforehand in our DFT code's r²SCAN. The runs have the one k-point (¼, ¼, 0), 0.2 eV of Gaussian smearing and no spin. The electron goes to the Fermi level, so the cell stays neutral. The hole's periodic images are removed by this study's own model of a Gaussian charge between grounded plates, with the oxide's calculated optical permittivity. The metal's electrons screen the hole, partly on its own atom, whose gain is counted in the bands within about 1 eV of the Fermi level. Holes are made only in the metal and within about 5.5 Å of it, since in so small a cell a further one and its images can pull the oxide's conduction band down to the Fermi level. The defect has the lowest form that a search found near its site, from starts that were built by rule or proposed by learned potentials. It's named as it was built, and its bonds show what it became. Only a few of the added and near atoms have a hole. Most near ones were picked for a bond to an added atom or for the largest change of their potential in our DFT code, so they aren't typical. The Fermi level sets its charge. Its own images are removed by that model too, with the static permittivity and a charge that is fitted to the far atoms' levels. The PAW files are Al_GW, Hf_sv_GW, N, O, Si_GW and Ti_sv. Where mixing didn't settle, a run went on by direct minimisation, and any error from FEXCP is that first try's.", "known_errors": "Against measurements, this study's HSE06 values (r²SCAN's at metals) were off on average by 0.32 eV (28.4%) in 55 shifts of atoms at interfaces or defects (with the right sign in 50 of the 51 of 0.3 eV or more), 0.33 eV (12.1%) in 16 shifts between layers (with the right sign in 16 of the 16 of 0.3 eV or more) and 0.42 eV (42% of a typical shift of 1 eV) in 38 lines counted from another element's or from a metal's Fermi level. Our marks are 25% with nine right signs in ten for each of the first two groups, and 0.5 eV for the third. By those, the first misses. Without GeO₂'s values, whose miss led us to change Ge's PAW file, the first group was 0.29 eV (26.6%) off, and the first misses. 49 more measured values have no calculated one. A measured peak's assignment to a bonding is itself often inferred, and some were measured on another shell, as Ga's and Ge's 3d. Of the shifts in the first two groups, O's 12 were 0.50 eV (32.1%) off. As a test of the frozen core, HSE06's shifts between gas molecules were set against all-electron ΔSCF in PySCF: Al 2p was, on average over 2 shifts, 0.15 eV (12%) off; O 1s was, on average over 15 shifts, 0.02 eV (1%) off; N 1s was, on average over 5 shifts, 0.07 eV (2%) off. The oxide's binding energies include this model's interface dipole, and are probably too high: against 18 measurements, such stacks' barriers for electrons in our DFT code's HSE06 were 0.8 eV off on average (25%) with oxidised interfaces and 1.3 eV (42%) with stoichiometric ones, mostly too low. In r²SCAN, in two stacks on Ru, a 4 × 4 mesh of k-points lowered the metal's line by 0.12 to 0.13 eV, which can be most of a metal atom's shift, and six of the oxide's by up to 0.06 eV (6% of a shift of 1 eV). In four stacks, twice the area moved eight of the oxide's lines by −0.07 to +0.12 eV. It raised most those whose hole draws part of an electron into the oxide, as happens where the barrier is low. ", "notes": ["With the defect, 5 bonds beyond the defect's own atoms have formed or broken, so the changes include a rearrangement of the stack.", "The clean stack has fields of its own, which a charged defect feels: its bands fall towards the boundary between the oxides from both sides, by about 1.2 eV through the SiO₂. "], "conventions": "A shift is positive where the binding energy is higher, and counts from a layer's mean line in the clean stack: O 1s from that of the amorphous HfO₂ and N 1s from that of the electrode. A mean line is that of the layer's regular inner atoms, with their mean initial state and the mean screening of up to three of them. In the oxide they are those 3 to 5.5 Å from the metal, which screens them more than it would a thick film, and so unevenly that this zero is uncertain by a few tenths of an eV. A shift's initial-state part is that of the core's Kohn–Sham level in the ground state, and its final-state part is the rest, which comes from how the hole is screened. Each binding energy is calculated as a difference from the same line in a gas, and put on an absolute scale by the measured Al 2p at 79.33 eV in Al(C₅H₇O₂)₃ (as given in Schaaf, Lawrence Berkeley Laboratory preprint LBL-4176, 1975, on an old scale that is probably about 0.2 eV low), O 1s at 539.9 eV in H₂O (as given in Huang, J. Chem. Theory Comput., 20, 7990, 2024) and N 1s at 405.56 eV in NH₃ (as given in Huang, J. Chem. Theory Comput., 20, 7990, 2024). A shift uses no measured value. Bader charges are our DFT code's, in r²SCAN, without the hole. Atoms keep their numbers in the clean stack. A depth counts from the plane that divides two layers, which an interface's own atoms can lie on either side of. Added atoms follow the last. A change is an atom's binding energy with the defect, less its own in the clean stack. Places in Å count from the defect's centre, with z across the layers.", "mean_lines_of_the_clean_stack": [{"line": "N 1s", "layer": "electrode", "inner_atoms": 13, "of_which_a_hole_counts_in_the_mean": 1, "shift_eV": "the zero", "N 1s binding energy from the Fermi level, eV": {"r²SCAN": 397.18, "LAK": 397.12, "PBEsol": 397.4}, "standard_deviation_of_their_initial_state_shifts_in_PBEsol_eV": 0.04}, {"line": "O 1s", "layer": "amorphous HfO₂", "inner_atoms": 14, "of_which_a_hole_counts_in_the_mean": 3, "shift_eV": "the zero", "O 1s binding energy from the Fermi level, eV": {"r²SCAN": 531.36, "LAK": 531.4, "PBEsol": 531.33}, "standard_deviation_of_their_initial_state_shifts_in_PBEsol_eV": 0.29, "part of the line that is screening by the other layers, in the continuum model, eV": -0.28}, {"line": "O 1s", "layer": "amorphous SiO₂", "inner_atoms": 12, "of_which_a_hole_counts_in_the_mean": 3, "shift_eV": {"r²SCAN": 1.3, "LAK": 1.36, "PBEsol": 1.25}, "O 1s binding energy from the Fermi level, eV": {"r²SCAN": 532.67, "LAK": 532.76, "PBEsol": 532.59}, "standard_deviation_of_their_initial_state_shifts_in_PBEsol_eV": 0.3, "part of the line that is screening by the other layers, in the continuum model, eV": -0.7}], "the_same_atoms_in_the_clean_stack": [{"atom": "O233", "place": "4.0 Å into the amorphous HfO₂ from the electrode's outer plane at interface 1", "bonds_angstrom": {"Hf227": 2.02, "Hf199": 2.129, "Hf140": 2.18}, "bond_angles_degrees": [91, 129, 138], "bader_charge": -1.34, "O 1s shift, eV": {"r²SCAN": -0.57, "LAK": -0.58, "PBEsol": -0.55}, "parts_of_PBEsol's_shift_eV": {"initial_state": -0.5, "final_state": -0.05}, "O 1s binding energy from the Fermi level, eV": {"r²SCAN": 530.79, "LAK": 530.82, "PBEsol": 530.78}, "its_gain_of_electrons_with_the_hole_in_r²SCAN": 0.0}, {"atom": "N112", "place": "in the electrode's outer plane at interface 1", "bonds_angstrom": {"Ti116": 2.067, "Ti124": 2.154, "Ti117": 2.168, "Ti123": 2.168, "Ti94": 2.181, "Hf140": 2.541}, "bader_charge": -1.78, "N 1s shift, eV": {"r²SCAN": -0.33, "LAK": -0.34, "PBEsol": -0.31}, "parts_of_PBEsol's_shift_eV": {"initial_state": -0.26, "final_state": -0.05}, "N 1s binding energy from the Fermi level, eV": {"r²SCAN": 396.85, "LAK": 396.78, "PBEsol": 397.09}}], "with_the_defect": [{"place": "2.4 Å into the amorphous HfO₂ from the electrode's outer plane at interface 1", "new_bonds_angstrom": {"O154–Hf227": 2.22, "O165–Al312": 1.94, "O166–Al312": 1.88, "O213–Al312": 2.06, "O217–Al312": 1.89, "O219–Al312": 1.83}, "broken_bonds_angstrom": {"O141–Hf227": 3.32, "Hf149–O198": 2.95, "Hf156–O223": 2.88, "O203–Hf227": 3.36}, "atoms_with_a_hole": [{"atom": "Al312", "which": "added", "place": "2.4 Å into the amorphous HfO₂ from the electrode's outer plane at interface 1", "bonds_angstrom": {"O219": 1.83, "O166": 1.877, "O217": 1.89, "O165": 1.937, "O213": 2.057}, "bader_charge": 2.58, "Al 2p binding energy from the Fermi level, eV": {"r²SCAN": 75.29, "LAK": 75.42, "PBEsol": 75.11}, "its_gain_of_electrons_with_the_hole_in_r²SCAN": 0.03}, {"atom": "O233", "which": "3.2 Å from the defect's centre", "place": "4.5 Å into the amorphous HfO₂ from the electrode's outer plane at interface 1", "bonds_angstrom": {"Hf227": 1.967, "Hf199": 1.969}, "bond_angles_degrees": [157], "bader_charge": -1.28, "O 1s shift, eV": {"r²SCAN": -1.14, "LAK": -1.12, "PBEsol": -1.09}, "parts_of_PBEsol's_shift_eV": {"initial_state": -1.04, "final_state": -0.05}, "O 1s binding energy from the Fermi level, eV": {"r²SCAN": 530.23, "LAK": 530.28, "PBEsol": 530.25}, "its_gain_of_electrons_with_the_hole_in_r²SCAN": 0.0, "change_eV": {"r²SCAN": -0.56, "LAK": -0.54, "PBEsol": -0.54}, "parts_of_PBEsol's_change_eV": {"initial_state": -0.54, "final_state": 0.0}}, {"atom": "N112", "which": "2.4 Å from the defect's centre", "place": "in the electrode's outer plane at interface 1", "bonds_angstrom": {"Ti116": 2.062, "Ti94": 2.125, "Ti124": 2.141, "Ti123": 2.149, "Ti117": 2.15}, "bader_charge": -1.8, "N 1s shift, eV": {"r²SCAN": -0.45, "LAK": -0.47, "PBEsol": -0.43}, "parts_of_PBEsol's_shift_eV": {"initial_state": -0.41, "final_state": -0.02}, "N 1s binding energy from the Fermi level, eV": {"r²SCAN": 396.73, "LAK": 396.65, "PBEsol": 396.97}, "change_eV": {"r²SCAN": -0.12, "LAK": -0.13, "PBEsol": -0.11}, "parts_of_PBEsol's_change_eV": {"initial_state": -0.14, "final_state": 0.03}}], "near_atoms_angstrom": {"Al312": [0.0, 0.0, 0.0], "O219": [0.56, -1.72, -0.28], "O166": [-0.76, -0.08, 1.71], "O217": [-0.35, 1.84, -0.23], "O165": [-1.85, -0.37, -0.42], "O213": [1.95, 0.63, -0.15], "N112": [0.09, 0.02, -2.36], "Hf205": [-2.64, 1.63, 0.07], "Hf156": [1.35, 2.75, 0.52], "Hf195": [-2.33, -1.74, 1.15], "Hf199": [2.45, -1.95, 0.41], "Ti123": [0.5, -2.09, -2.33], "Ti124": [-2.0, -0.44, -2.43], "O233": [2.23, -0.98, 2.1], "Ti116": [2.11, 0.44, -2.4], "Ti117": [-0.32, 2.13, -2.4], "N113": [-2.41, 1.66, -2.27]}, "PBEsol's initial-state changes of the near atoms' lines, with no hole, eV": {"O219 1s": -0.26, "O166 1s": -0.32, "O217 1s": -0.17, "O165 1s": -0.2, "O213 1s": -0.06, "N112 1s": -0.14, "Hf205 4f": -0.14, "Hf156 4f": -0.15, "Hf195 4f": -0.02, "Hf199 4f": -0.24, "Ti123 2p": 0.13, "Ti124 2p": -0.06, "O233 1s": -0.54, "Ti116 2p": 0.03, "Ti117 2p": 0.02, "N113 1s": -0.05}}], "agreement_of_the_functionals_on_the_changes": {"margin": 0.1, "all methods": {"on_each_atom's_sign": {"agree": 2, "disagree": 0}, "on_each_pair's_order": {"agree": 1, "disagree": 0}}, "LAK against r²SCAN": {"on_each_atom's_sign": {"agree": 2, "disagree": 0}, "on_each_pair's_order": {"agree": 1, "disagree": 0}, "mean_difference": 0.005, "mean_absolute_difference_as_percent_of_the_mean_size": 4.4, "mean_absolute_difference_in_changes_between_atoms_as_percent_of_their_mean_size": 6.8}, "PBEsol against r²SCAN": {"on_each_atom's_sign": {"agree": 2, "disagree": 0}, "on_each_pair's_order": {"agree": 1, "disagree": 0}, "mean_difference": 0.015, "mean_absolute_difference_as_percent_of_the_mean_size": 4.4, "mean_absolute_difference_in_changes_between_atoms_as_percent_of_their_mean_size": 2.3}}, "median minutes for one hole on 32 CPUs, with each functional starting from the last one's orbitals": {"PBEsol": 22.9, "r²SCAN": 12.4, "LAK": 12.4}, "run_times": ["single points of the ground state in VASP, in PBEsol, then r²SCAN, then LAK, 2 runs (311 atoms): 2,135 to 3,415 s each on 32 vCPUs (AMD EPYC).", "single points with a core hole in VASP, in PBEsol, then r²SCAN, then LAK, 12 runs (311 atoms): 1,679 to 6,533 s each on 32 vCPUs (AMD EPYC, Intel Xeon)."]}